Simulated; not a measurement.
{"formula": "C8H8HoNO9", "space_group": "P-1", "property": "band gap", "method": {"name": "HSE06, without phonons or spin–orbit coupling", "program": "our DFT code", "known_error": "In our tests on six semiconductors with 4f electrons in the core, HSE06's gap was narrower than the measured one, mostly an edge of absorption, by 0.35 eV on average and by up to 0.6."}, "notes": ["Real 4f levels can lie within the gap, and absorb light below it.", "Coordinates of k are in the reciprocal axes of the conventional cell.", "The remaining notes are on the crystal's structure and ground state.", "Ho is calculated as trivalent, with its 4f electrons held in the core, so their moment and levels are left out. Its PAW file is pslibrary's, regenerated with an added f projector that was set by agreement with VASP."], "structure": {"cell": {"a": 6.374, "b": 9.469, "c": 9.578, "alpha": 72.25, "beta": 78.18, "gamma": 80.57}, "sites": [["N", "2i", 0.2313, 0.0534, 0.4549], ["H", "2i", 0.0328, 0.2474, 0.8668], ["H", "2i", 0.0148, 0.4051, 0.339], ["H", "2i", 0.0567, 0.3543, 0.7104], ["H", "2i", 0.0991, 0.3352, 0.0986], ["H", "2i", 0.1144, 0.2109, 0.5671], ["H", "2i", 0.266, 0.981, 0.5546], ["H", "2i", 0.2761, 1.0083, 0.8023], ["H", "2i", 0.2968, 0.8416, 0.8184], ["Ho", "2i", 0.4113, 0.711, 0.2005], ["C", "2i", 0.0887, 0.2958, 0.3334], ["C", "2i", 0.1361, 0.2554, 0.2013], ["C", "2i", 0.1416, 0.1911, 0.4592], ["C", "2i", 0.226, 0.1133, 0.1969], ["C", "2i", 0.2725, 0.0041, 0.3303], ["C", "2i", 0.2679, 0.0741, 0.0554], ["C", "2i", 0.382, 0.4825, 0.5178], ["C", "2i", 0.446, 0.56, 0.9394], ["O", "2i", 0.0528, 0.6947, 0.2095], ["O", "2i", 0.2624, 0.5528, 0.4257], ["O", "2i", 0.2633, 0.939, 0.7491], ["O", "2i", 0.2879, 0.9407, 0.0546], ["O", "2i", 0.28, 0.181, 0.9343], ["O", "2i", 0.329, 0.3851, 0.638], ["O", "2i", 0.3487, 0.8699, 0.3444], ["O", "2i", 0.3793, 0.6829, 0.9665], ["O", "2i", 0.4341, 0.5253, 0.8256]], "relaxed_in": "r²SCAN+rVV10", "starting_structure": "a measured one from the Crystallography Open Database"}, "values": {"band_gap_eV": 3.84, "gap_type": "indirect", "valence_top_at": "Γ", "conduction_bottom_at": "zone-boundary point k = (0.5, 0, 0.5)", "least_direct_gap_eV": 3.92, "least_direct_gap_at": "zone-boundary point k = (0.5, 0, 0.5)"}, "ground_state": {"method": "r²SCAN+rVV10", "program": "our DFT code", "energy_above_hull_meV_per_atom": 112, "band_gap_eV": 3.02, "magnetic_order_without_4f_moments": "none"}, "run_times": {"this_property": ["Our DFT code, HSE06 single point with band energies (54 atoms, 12 k-points, bands at 6 k-points): 6.0 min on 16 vCPUs (AMD EPYC)."]}}